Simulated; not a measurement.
{"formula": "Pd8Bi3Te", "space_group": "Cm", "property": "electric field gradients and quadrupole couplings", "method": {"name": "r²SCAN", "program": "our DFT code", "known_error": "In our tests on 74 crystals, 83 quadrupole couplings of various elements lay typically 10% from the measured ones, and within 25% four times in five, though small ones can be far off."}, "notes": ["The gradients are for atoms at rest. Vzz is the tensor's principal value of largest size. A coupling is the size of eQVzz/h, for the isotope's tabulated quadrupole moment Q (Stone, IAEA, INDC(NDS)-0833, 2021, and for Bi arXiv:2503.19488). A site's number counts its element's sites in the structure's order. The gradients are calculated with harder PAW data than usual, which can change the gradients at elements other than Bi by about a tenth.", "Spin–orbit coupling is left out, which can move the gradients at and beside Bi and Te. In our tests it moved some heavy elements' by next to nothing, and Bi's in Bi₂Se₃ by over half."], "caution": "Some of these results are doubtful; see the notes after them.", "values": {"sites": {"Pd1": {"Vzz_1e21_V_per_m2": 1.96, "asymmetry": 0.4, "isotope": "105Pd", "quadrupole_coupling_size_MHz": 31.3, "highest_NQR_line_MHz": 9.12}, "Pd2": {"Vzz_1e21_V_per_m2": 4.8, "asymmetry": 0.61, "isotope": "105Pd", "quadrupole_coupling_size_MHz": 76.6, "highest_NQR_line_MHz": 21.6}, "Pd3": {"Vzz_1e21_V_per_m2": 3.68, "asymmetry": 0.67, "isotope": "105Pd", "quadrupole_coupling_size_MHz": 58.7, "highest_NQR_line_MHz": 16.4}, "Pd4": {"Vzz_1e21_V_per_m2": -5.16, "asymmetry": 0.81, "isotope": "105Pd", "quadrupole_coupling_size_MHz": 82.3, "highest_NQR_line_MHz": 22.4}, "Pd5": {"Vzz_1e21_V_per_m2": -5.65, "asymmetry": 0.43, "isotope": "105Pd", "quadrupole_coupling_size_MHz": 90.2, "highest_NQR_line_MHz": 26.2}, "Pd6": {"Vzz_1e21_V_per_m2": 4.36, "asymmetry": 0.91, "isotope": "105Pd", "quadrupole_coupling_size_MHz": 69.6, "highest_NQR_line_MHz": 18.7}, "Bi1": {"Vzz_1e21_V_per_m2": 37.7, "asymmetry": 0.62, "Vzz_axis": "along b", "isotope": "209Bi", "quadrupole_coupling_size_MHz": 385, "highest_NQR_line_MHz": 62.1}, "Bi2": {"Vzz_1e21_V_per_m2": 31.0, "asymmetry": 0.47, "Vzz_axis": "at 57° to its shortest bond (to Pd)", "isotope": "209Bi", "quadrupole_coupling_size_MHz": 316, "highest_NQR_line_MHz": 51.8}, "Te": {"Vzz_1e21_V_per_m2": -10.7, "asymmetry": 0.59}}}, "structure": {"cell": {"a": 8.802, "b": 7.251, "c": 8.52, "beta": 117.08}, "sites": [["Pd", "2a", 0, 0, 0], ["Pd", "2a", 0.0878, 0, 0.7099], ["Pd", "2a", 0.1845, 0, 0.3975], ["Pd", "2a", 0.7204, 0, 0.4292], ["Pd", "4b", 0.184, 0.3043, 0.93], ["Pd", "4b", 0.4759, 0.2123, 0.4687], ["Bi", "2a", 0.3512, 0, 0.1648], ["Bi", "4b", 0.3355, 0.2448, 0.7069], ["Te", "2a", 0.857, 0, 0.217]], "relaxed_in": "r²SCAN", "starting_structure": "a calculated one from the Alexandria database"}, "ground_state": {"method": "r²SCAN", "program": "our DFT code", "energy_above_hull_meV_per_atom": 104, "magnetic_order": "none"}, "notes_on_the_results": {"notes": ["By Löwdin's projections, Bi1's p orbital along the axis of Vzz holds 0.91 electrons, and the two across it 1.09 each on average; Bi2's p orbital along the axis of Vzz holds 0.97 electrons, and the two across it 1.10 each on average. These counts move charge from anions to cations, so they compare only between sites with like neighbours, and to about 0.03 electron. In our tests an imbalance of under 0.2 electron followed the gradient poorly.", "The gradient at Pd1, Pd2, Pd3, Pd4, Pd5 and Pd6 is what is left of large parts that cancel. In our repeats of gradients over 0.3 × 10²¹ V/m² that passed our other checks, our DFT code's and VASP's sizes differed by over a quarter at 3 of 36 sites of Pd and 12 of 55 of Pt.", "At Pd1, Pd2, Pd3, Pd4, Pd5, Pd6 and Te, a coarser mesh of k-points may change the gradient by up to a quarter, or by 0.04 × 10²¹ V/m² where it is small.", "Where the asymmetry is near 1, Vzz's sign and axis say little."]}, "run_times": {"this_property": ["Our DFT code, r²SCAN single point with electric field gradients, 2 runs (12 atoms, 800 eV cutoff): 66 s (384 k-points) and 3.7 min (720 k-points) on 16 vCPUs (Intel Xeon).", "Our DFT code, r²SCAN single point (12 atoms, 384 k-points): 42 s on 16 vCPUs (Intel Xeon).", "Together these used 89 vCPU-minutes."]}}